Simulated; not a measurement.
{"material": "amorphous Sb₂₂Se₇₈", "nominal_atomic_percent": {"Sb": 22.0, "Se": 78.0}, "how_its_cells_were_made": "A learned potential (a NEP) made 4 melts of about 100 atoms. Molecular dynamics on the forces of r²SCAN+rVV10, by our DFT code at Γ and a low cutoff, cooled them from 1200 to 300 K at 14 K/ps, under 0.3 GPa. The same functional and build, without spin, then relaxed each glass's atoms and volume at 0 K. The load was chosen to bring six trial glasses near their measured densities when a learned potential cooled them. So fast a quench leaves more disorder than a real glass has, and keeps some of its melt's bonds. The composition may really crystallise or unmix.", "cell": "Number 2 of 4. One cell's values scatter about the glass's.", "atoms_in_the_cell": {"Sb": 22, "Se": 78}, "structure": {"method": "A quench on DFT's forces, last relaxed in r²SCAN+rVV10 by our DFT code.", "cubic_cell_side_angstrom": 14.619, "positions_angstrom": {"Sb": [[9.39, 10.5, 4.26], [1.15, 7.92, 14.02], [5.12, 3.74, 3.36], [10.19, 12.36, 7.84], [13.78, 13.59, 12.97], [2.43, 11.48, 11.72], [6.67, 0.37, 7.35], [10.53, 7.41, 10.85], [9.32, 2.48, 10.76], [7.62, 1.52, 14.6], [1.55, 14.46, 2.12], [3.75, 0.38, 10.21], [6.71, 8.13, 6.23], [5.45, 4.62, 14.13], [13.61, 3.87, 13.87], [11.77, 9.05, 14.32], [4.57, 3.25, 7.68], [3.77, 5.56, 11.1], [0.54, 2.54, 10.13], [12.16, 5.69, 5.39], [7.9, 5.42, 8.93], [0.11, 13.72, 7.94]], "Se": [[6.56, 2.67, 6.08], [0.17, 8.46, 11.04], [2.6, 11.12, 1.28], [4.57, 8.32, 11.33], [9.59, 13.06, 4.88], [10.43, 3.47, 7.2], [4.19, 10.11, 7.33], [2.84, 2.61, 11.41], [5.4, 5.87, 8.52], [5.66, 0.85, 1.7], [8.99, 11.13, 1.79], [2.74, 11.29, 5.91], [9.49, 0.88, 1.68], [3.33, 0.63, 7.7], [5.63, 13.59, 12.42], [8.27, 11.18, 10.63], [11.28, 1.55, 6.11], [1.17, 9.54, 2.34], [12.3, 12.85, 6.22], [4.94, 7.52, 4.4], [0.53, 1.41, 6.72], [0.07, 5.11, 10.01], [1.79, 9.69, 9.85], [11.96, 12.97, 0.13], [1.29, 13.89, 10.43], [6.63, 7.73, 12.5], [8.51, 6.77, 4.96], [13.86, 13.81, 3.21], [6.13, 2.02, 9.46], [4.54, 11.17, 2.65], [13.28, 2.41, 1.44], [10.82, 4.67, 3.42], [2.12, 5.75, 9.07], [0.7, 0.56, 14.34], [3.96, 12.62, 4.4], [13.01, 4.54, 2.45], [3.68, 13.87, 13.64], [14.3, 7.84, 7.31], [12.8, 10.64, 5.54], [10.49, 7.71, 1.57], [8.33, 7.91, 9.52], [11.07, 4.46, 13.7], [11.66, 9.23, 9.35], [4.65, 11.53, 9.19], [13.09, 6.99, 13.55], [13.07, 10.07, 11.05], [6.87, 12.33, 9.01], [8.33, 1.39, 3.64], [13.17, 11.99, 1.9], [2.13, 7.44, 1.83], [7.63, 4.01, 0.74], [8.84, 12.84, 12.21], [2.06, 5.66, 13.1], [9.16, 0.13, 8.2], [12.68, 0.2, 9.1], [10.33, 7.21, 6.44], [0.64, 7.23, 5.26], [7.42, 13.94, 4.32], [3.95, 5.46, 5.02], [11.62, 12.96, 10.04], [5.82, 7.15, 14.6], [13.33, 7.62, 3.92], [0.41, 11.3, 13.33], [8.45, 8.86, 1.39], [7.27, 12.61, 13.93], [9.72, 9.0, 12.7], [11.33, 3.56, 9.4], [6.97, 10.49, 5.07], [8.11, 4.69, 11.42], [13.34, 2.15, 11.91], [13.36, 1.98, 5.19], [14.44, 10.17, 7.26], [3.61, 4.38, 1.35], [3.63, 9.41, 13.22], [3.99, 1.38, 0.15], [10.31, 2.26, 13.17], [3.39, 2.05, 4.42], [1.4, 2.26, 3.11]]}}, "density": {"method": "The volume that r²SCAN+rVV10 gave in our DFT code, after its own quench.", "known_error": "It wasn't checked against measurements of glasses with Sb or Te.", "g_per_cm3": 4.7}, "thermal_conductivity": {"method": "Calculated by the harmonic theory of Allen and Feldman, in r²SCAN+rVV10 without spin, by our plane-wave PAW DFT code. That relaxed the cell's atoms again at its volume, to 0.003 eV/Å, and found its force constants by perturbation theory, at 300 eV and Γ. They were interpolated to 4×4×4 wavevectors, with the long-ranged forces of the Born charges. A mode's diffusivity sums its couplings to the others by the heat flux, and we gave that sum's delta function a Gaussian's standard deviation of 0.33 meV, which is four spacings of the lower half of the modes. The modes have Bose–Einstein statistics, and the structure is frozen at every temperature. Anharmonicity, the long free paths of sound waves, any electrons' heat and a film's interfaces are left out.", "known_error": "It usually reads low, and it failed its check on changes. For about 35 chalcogenide glasses and films at room temperature, it gave a median of about 0.75 of the measured value, and 0.6 to 1.15 for eight in ten. Most bulk selenides read about 0.7, as did Ge₂Sb₂Te₅, the best-measured film, while one laboratory's films and two Te-rich glasses mostly read high. It followed the changes among bulk Ge–Ga–Se glasses, but among like tellurides it did worse than assuming none. Other temperatures are unchecked, and many such glasses soften or crystallise below 600 K. Those checks were on cells that learned potentials had cooled, and none has tested cells that DFT cooled.", "at_300_k_w_per_m_k": 0.148, "along_x_y_and_z_at_300_k_w_per_m_k": [0.156, 0.145, 0.141], "by_temperature_w_per_m_k": {"100 K": 0.136, "150 K": 0.143, "200 K": 0.145, "250 K": 0.147, "300 K": 0.148, "400 K": 0.148, "500 K": 0.149, "600 K": 0.149}}, "dielectric_response": {"method": "Perturbation theory in r²SCAN+rVV10 by our DFT code, on one shifted k-point, with the ions' part from the harmonic modes at Γ. One soft mode can dominate that part in a cell.", "known_error": "These weren't checked against measurements, and defect levels in a quenched cell's gap can inflate them. In 99 chalcogenide cells the electronic constant was a median 6% above that of a method in VASP, and the static one 9%.", "electronic_dielectric_constant": 9.0, "static_dielectric_constant": 18.7, "mean_born_charges_e": {"Sb": 2.87, "Se": -0.81}}, "run_times": ["r²SCAN+rVV10 relaxation, perturbation theory with a field and Allen–Feldman sums in our DFT code (100 atoms): 2,860 s on 16 vCPUs (Intel Xeon)."]}